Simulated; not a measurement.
{"material": "amorphous W₆₈Ti₁₇Al₁₅", "nominal_atomic_percent": {"Al": 15.0, "Ti": 17.0, "W": 68.0}, "how_its_cells_were_made": "The learned potential PET-MAD-S 1.6 cooled 6 melts of about 100 atoms (starting temperature 3000 to 3300 K) at 33 to 110 K/ps, with its pressure corrected to DFT's, to 45% of their starting temperature, and then to 300 K in a few ps. VASP, in r²SCAN at one k-point, without spin, then relaxed each glass's atoms and volume at 0 K. So fast a quench leaves more disorder than a real glass has, and the composition may really crystallise or unmix.", "cell": "Number 5 of 6. One cell's values scatter about the glass's.", "atoms_in_the_cell": {"Al": 14, "Ti": 17, "W": 66}, "structure": {"method": "A learned potential's quench, relaxed in r²SCAN by VASP.", "cubic_cell_side_angstrom": 11.665, "positions_angstrom": {"Al": [[4.98, 5.27, 5.86], [10.23, 3.89, 5.06], [11.13, 5.34, 1.17], [7.43, 7.59, 1.43], [3.36, 6.54, 11.08], [5.54, 2.92, 3.21], [7.0, 2.49, 6.33], [0.84, 0.16, 10.62], [10.33, 3.25, 2.43], [5.45, 0.67, 4.81], [6.5, 9.32, 3.02], [2.86, 11.39, 1.15], [8.32, 5.22, 0.51], [4.22, 2.9, 5.37]], "Ti": [[7.6, 1.9, 8.86], [4.96, 1.5, 0.94], [1.47, 10.59, 3.27], [3.64, 5.12, 3.6], [4.13, 10.32, 3.5], [5.5, 10.18, 0.64], [7.62, 9.18, 10.64], [1.52, 9.17, 9.89], [7.63, 2.98, 1.78], [2.62, 0.77, 5.53], [9.25, 4.16, 7.6], [5.81, 3.95, 8.15], [9.45, 6.66, 5.75], [0.03, 9.97, 0.77], [6.05, 6.57, 10.98], [4.59, 6.36, 8.27], [11.46, 7.88, 2.23]], "W": [[1.58, 3.57, 4.87], [11.66, 1.5, 4.13], [8.97, 8.39, 3.6], [1.9, 1.84, 8.83], [4.72, 1.4, 7.58], [4.7, 10.47, 6.55], [0.21, 5.4, 6.52], [6.23, 8.68, 8.21], [4.07, 4.07, 0.86], [10.51, 1.89, 9.07], [8.47, 1.94, 4.2], [11.25, 11.12, 8.32], [0.04, 8.28, 4.8], [0.22, 11.07, 5.76], [5.92, 11.08, 9.31], [7.33, 0.61, 11.41], [0.48, 0.91, 1.66], [0.64, 7.22, 11.33], [3.45, 11.17, 10.23], [8.85, 2.76, 11.17], [2.45, 7.84, 3.53], [7.24, 8.84, 5.73], [2.15, 11.08, 7.85], [1.5, 4.67, 11.15], [0.54, 4.14, 8.81], [4.88, 1.79, 10.08], [3.39, 8.66, 8.01], [7.94, 5.63, 9.4], [10.56, 10.62, 3.47], [9.62, 7.44, 11.63], [2.59, 8.79, 0.99], [10.25, 4.8, 10.37], [9.12, 5.8, 3.03], [2.74, 3.98, 7.2], [6.67, 0.34, 2.38], [6.67, 6.82, 4.05], [7.05, 6.35, 6.96], [2.44, 6.61, 5.99], [1.91, 6.47, 8.72], [4.73, 7.9, 5.54], [9.63, 9.8, 6.2], [0.35, 5.7, 3.73], [8.79, 8.01, 8.23], [4.54, 8.76, 10.38], [2.52, 2.07, 11.61], [0.23, 2.29, 6.77], [3.1, 1.72, 3.03], [10.47, 9.23, 10.04], [4.67, 7.42, 1.84], [9.47, 1.08, 6.54], [8.14, 11.01, 4.25], [7.47, 4.45, 4.56], [10.95, 6.75, 8.85], [0.4, 8.58, 7.34], [2.06, 6.11, 1.68], [7.13, 11.5, 6.74], [9.45, 0.84, 1.87], [6.46, 3.75, 10.86], [1.38, 3.52, 2.08], [3.61, 4.15, 9.68], [6.11, 5.26, 1.95], [8.84, 9.93, 1.33], [2.42, 9.47, 5.57], [8.59, 11.03, 8.76], [11.52, 2.6, 11.48], [9.82, 0.04, 11.0]]}}, "density": {"method": "The volume that VASP's r²SCAN gave after the learned potential's quench.", "known_error": "Against 31 measured amorphous metals it was 3% high on average, and its root-mean-square error in a change was 9%.", "g_per_cm3": 13.9}, "resistivity": {"method": "Calculated by the Kubo–Greenwood formula, in r²SCAN without spin, by our plane-wave PAW DFT code, at 500 eV on a shifted 3×3×3 mesh. The formula's delta function is broadened to a half-width of 0.1 eV at 1/e of its height. The conductivity is averaged over the axes. The structure is VASP's relaxed one, with no thermal motion, so the temperature enters only by the Fermi function. Spin–orbit coupling, localisation beyond the cell, and a real sample's impurities, voids and surfaces are left out.", "known_error": "It narrowly missed our bar on 93 measured amorphous metals with under 40% of Mn, Fe and Co. It was about 10% low on average, and the root-mean-square error of the logarithm was 26% (32% among films), against 53% for one constant. By a split made afterwards, the 71 that are based on transition metals give 21% against 28%, with 83% of clearly different pairs in the right order, where our bar is 85%. All ten that measure over 300 µΩ cm came out at 0.4 to 0.7 of that. Only one of the 93 held nitrogen, and none was a boride or phosphide of an early transition metal.", "at_300_k_microohm_cm": 154.0, "at_other_broadenings_microohm_cm": {"0.05 eV": 150.0, "0.2 eV": 154.0, "0.4 eV": 151.0}, "notes_on_the_results": {"cautions": ["Among the checked alloys that were calculated at 100 to 200 µΩ cm, one constant did as well as this method (22%), so a small difference from another such alloy may not be real."]}}, "density_of_states": {"method": "Our sums over the same levels, in r²SCAN without spin, by our plane-wave PAW DFT code, each broadened by exp(−x²/s²) with s = 0.15 eV, and counting both spins.", "known_error": "It wasn't checked against measurements. A measured Sommerfeld coefficient is larger than the bare one, by the electrons' coupling to vibrations and spins.", "at_the_fermi_level_per_ev_and_atom": 0.7}, "run_times": ["r²SCAN ground state and Kubo–Greenwood sums in our DFT code (97 atoms): 304 s on 16 vCPUs (AMD EPYC)."]}